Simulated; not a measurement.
{"material": "Cd(0001) on ZnO(11−20) (wurtzite structure)", "family": "metal films on oxides and halides", "design": {"metal": "Cd(0001)", "substrate": "ZnO(11-20)"}, "interface": "Cd(0001) on ZnO(11−20) (wurtzite structure)", "metal_structure": "hcp", "model": "A clean film on a clean face, at 0 K. It is strained to a common cell with at least six of its atoms to a layer, and never to a smaller one or a multiple of that, even where the two lattices match, so it usually meets the face at many different sites. The work of adhesion is the work to part them, or twice the metal's surface energy if that is less. The contact angle follows from it by the Young–Dupré equation.", "method": "r²SCAN+rVV10 with PAW at 450 eV, in the DFT code. The learned potential PET-MAD searched for the face's reconstruction and the film's placing, and DFT relaxed the lowest that it found, with the ceramic's lower half held and the film's outer layers rigid. There is no dipole correction. Each material's crystal and surface energy, and an insulator's band edges, were calculated once beforehand, and aren't among this design's timed runs.", "check_against_measurements": {"summary": "The work of adhesion was compared with published wetting, mostly read at second hand (Harding 1970, Ogino 1973, Li 1992, Gladkikh 2015, and others). Nearly all is of liquid drops, whose works were divided by 0.78, the median ratio of the liquids' measured tensions to the calculated surface energies. On 46 pairs, changes were 0.73 J/m² off, against 0.84 for predicting none, but changes of substrate alone were no better than predicting none, and Fe, Co and Ni on silica came out about 1 J/m² too low. So the least change is supported only for a change of metal. A single contact angle, fitted to all pairs, does better, at 0.60. Pairs that reacted in the laboratory were left out, though some are allowed here, such as Ti on MgO. The angle was not scored, and the height and the barrier are unchecked. Three pairs that were found later, on Y₂O₃ and BaTiO₃, were missed by 0.4 to 0.6 J/m², and leave those figures nearly as they are. Only 16 of the listed crystals were compared, so the rest are unchecked, as are films of Sb, Bi and compounds.", "properties": {"work of adhesion": {"bar": "missed, with an error in a change of 0.73 J/m² where at most 0.45 was allowed, and 73% of signs right where 80% were needed", "least_change_taken_as_resolved": "0.8 J/m²"}}, "failed": {"a work of adhesion's change between two substrates": "an error in a change of 0.68 J/m², against a bar of 0.45 and 0.60 for predicting no change"}}, "warnings": ["A barrier below about 1 eV may be no barrier at all, since r²SCAN's Fermi level stops near its own conduction edge, which lies up to 0.8 eV below HSE06's."], "caution": "Some of these results are doubtful; see the notes after them.", "work_of_adhesion_J_per_m2": 0.92, "work_to_part_J_per_m2": 0.93, "work_to_part_before_sides_relax_J_per_m2": 1.58, "work_to_part_by_PET_MAD_J_per_m2": 0.64, "given_back_as_sides_relax_J_per_m2": {"film": 0.32, "ceramic": 0.33}, "contact_angle_degrees": 0, "metal_surface_energy_J_per_m2": 0.46, "ceramic_surface_energy_mean_of_both_faces_J_per_m2": 1.36, "first_layer_above_highest_ceramic_atom_angstrom": 2.2, "first_layer_to_nearest_ceramic_atom": {"Cd–Zn": {"least_angstrom": 2.81, "mean_angstrom": 2.99, "film_atoms": 15, "film_atoms_near_the_least": 11, "near_means_within_angstrom": 0.35}, "Cd–O": {"least_angstrom": 2.26, "mean_angstrom": 2.81, "film_atoms": 15, "film_atoms_near_the_least": 8, "near_means_within_angstrom": 0.35}}, "in_the_top_angstrom_of_a_cell_of_the_bare_face": "2 O and 2 Zn", "area_angstrom2": 116.1, "film_principal_strains": [0.0491, -0.0336], "angle_as_laid_between_film_shortest_in_plane_bond_and_face_shortest_repeat_degrees": 15.0, "k_mesh": [3, 2, 1], "electron_barrier_with_HSE06_edges_eV": 0.01, "ceramic_HSE06_gap_on_its_mesh_eV": 2.56, "barrier_range_over_the_middle_atoms_eV": 0.13, "barrier_definition": "The bulk's HSE06 conduction edge, lined up on the electrostatic potential at the slab's middle atoms, less the slab's r²SCAN+rVV10 Fermi level. The range is the span of those atoms' line-ups. That span is between single sites of a thin, relaxed slab, and isn't the mean's error. In 173 test designs the innermost atoms alone moved the mean by at most about 0.25 eV.", "bulk_HSE06_and_r2SCAN_edges_seconds_on_16_CPUs": 14, "structure_relaxed_by_PET_MAD": {"cell_angstrom": [[0.0, 10.391, 0.0], [-11.172, 0.0, 0.0], [0.0, 0.0, 30.17]], "elements": ["Zn", "Zn", "Zn", "Zn", "Zn", "Zn", "Zn", "Zn", "O", "O", "O", "O", "O", "O", "O", "O", "Zn", "Zn", "Zn", "Zn", "Zn", "Zn", "Zn", "Zn", "O", "O", "O", "O", "O", "O", "O", "O", "Zn", "Zn", "Zn", "Zn", "Zn", "Zn", "Zn", "Zn", "O", "O", "O", "O", "O", "O", "O", "O", "Zn", "Zn", "Zn", "Zn", "O", "O", "O", "O", "Zn", "Zn", "Zn", "Zn", "O", "O", "O", "O", "Zn", "Zn", "Zn", "Zn", "O", "O", "O", "O", "Zn", "Zn", "Zn", "Zn", "O", "O", "O", "O", "Zn", "Zn", "Zn", "Zn", "Zn", "Zn", "Zn", "Zn", "O", "O", "O", "O", "O", "O", "O", "O", "Cd", "Cd", "Cd", "Cd", "Cd", "Cd", "Cd", "Cd", "Cd", "Cd", "Cd", "Cd", "Cd", "Cd", "Cd", "Cd", "Cd", "Cd", "Cd", "Cd", "Cd", "Cd", "Cd", "Cd", "Cd", "Cd", "Cd", "Cd", "Cd", "Cd", "Cd", "Cd", "Cd", "Cd", "Cd", "Cd", "Cd", "Cd", "Cd", "Cd", "Cd", "Cd", "Cd", "Cd", "Cd", "Cd", "Cd", "Cd", "Cd", "Cd", "Cd", "Cd", "Cd", "Cd", "Cd", "Cd", "Cd", "Cd", "Cd", "Cd"], "positions_angstrom": [[-3.511, 5.082, 5.737], [-9.097, 5.082, 5.737], [-3.511, 10.278, 5.737], [-9.097, 10.278, 5.737], [-2.074, 2.484, 5.732], [-7.66, 2.484, 5.732], [-2.074, 7.68, 5.732], [-7.66, 7.68, 5.732], [-3.763, 3.254, 5.5], [-9.349, 3.254, 5.5], [-3.763, 8.45, 5.5], [-9.349, 8.45, 5.5], [-1.825, 0.658, 5.5], [-7.411, 0.658, 5.5], [-1.825, 5.853, 5.5], [-7.411, 5.853, 5.5], [-0.907, 5.218, 7.08], [-6.493, 5.218, 7.08], [-0.907, 0.022, 7.08], [-6.493, 0.022, 7.08], [-4.68, 2.621, 7.082], [-10.267, 2.621, 7.082], [-4.68, 7.816, 7.082], [-10.267, 7.816, 7.082], [-0.948, 3.245, 7.118], [-6.534, 3.245, 7.118], [-0.948, 8.441, 7.118], [-6.534, 8.441, 7.118], [-4.639, 0.648, 7.119], [-10.225, 0.648, 7.119], [-4.639, 5.844, 7.119], [-10.225, 5.844, 7.119], [-3.724, 5.194, 8.748], [-9.31, 5.194, 8.748], [-3.724, 10.389, 8.748], [-9.31, 10.389, 8.748], [-1.862, 2.596, 8.748], [-7.448, 2.596, 8.748], [-1.862, 7.791, 8.748], [-7.448, 7.791, 8.748], [-3.724, 3.222, 8.748], [-9.31, 3.222, 8.748], [-3.724, 8.418, 8.748], [-9.31, 8.418, 8.748], [-1.862, 0.624, 8.748], [-7.448, 0.624, 8.748], [-1.862, 5.82, 8.748], [-7.448, 5.82, 8.748], [-0.935, 5.191, 10.356], [-6.535, 5.195, 10.362], [-0.933, 10.398, 10.356], [-6.52, 10.389, 10.352], [-0.928, 3.213, 10.37], [-6.516, 3.216, 10.37], [-0.921, 8.42, 10.358], [-6.512, 8.412, 10.365], [-4.65, 2.598, 10.349], [-10.233, 2.601, 10.36], [-4.647, 7.79, 10.355], [-10.231, 7.787, 10.356], [-4.654, 0.621, 10.37], [-10.237, 0.622, 10.37], [-4.666, 5.814, 10.363], [-10.239, 5.81, 10.38], [-3.725, 5.186, 11.96], [-9.348, 5.181, 12.009], [-3.712, -0.019, 11.961], [-9.316, -0.016, 11.97], [-3.704, 3.208, 12.002], [-9.316, 3.203, 12.03], [-3.707, 8.398, 12.011], [-9.302, 8.396, 12.019], [-1.834, 2.595, 11.991], [-7.456, 2.582, 11.964], [-1.843, 7.773, 11.954], [-7.439, 7.771, 11.963], [-1.852, 0.614, 12.024], [-7.448, 0.605, 12.013], [-1.859, 5.801, 12.01], [-7.476, 5.797, 12.02], [-0.968, 5.207, 13.661], [-6.514, 5.184, 13.598], [-0.921, 10.364, 13.614], [-6.506, 10.358, 13.597], [-4.687, 2.557, 13.534], [-10.237, 2.588, 13.634], [-4.644, 7.759, 13.593], [-10.216, 7.762, 13.616], [-0.891, 3.251, 13.577], [-6.492, 3.235, 13.54], [-0.878, 8.415, 13.532], [-6.475, 8.408, 13.542], [-4.668, 0.623, 13.549], [-10.262, 0.632, 13.563], [-4.693, 5.818, 13.537], [-10.29, 5.808, 13.62], [-1.903, 7.707, 15.396], [-3.489, 10.457, 15.428], [-6.321, 10.558, 16.478], [-9.057, 10.434, 15.369], [-4.692, 13.184, 16.553], [-7.519, 13.054, 15.468], [-10.236, 13.179, 16.517], [-0.783, 10.655, 16.527], [-3.4, 15.66, 15.37], [-6.285, 15.756, 16.573], [-9.131, 15.676, 15.503], [-1.948, 13.133, 15.511], [-4.643, 18.372, 16.518], [-7.54, 18.182, 15.44], [-10.337, 18.4, 16.524], [-1.12, 9.987, 19.334], [-3.334, 12.139, 18.994], [-6.444, 11.39, 19.277], [-9.385, 10.699, 18.486], [-2.521, 14.975, 19.04], [-5.649, 14.199, 19.17], [-8.656, 13.476, 19.151], [-11.621, 12.892, 19.123], [-1.875, 17.716, 18.396], [-4.786, 16.955, 19.155], [-7.921, 16.244, 19.129], [-10.87, 15.698, 18.026], [-4.065, 9.374, 19.153], [-7.148, 8.593, 18.628], [-10.013, 18.309, 19.396], [-2.28, 8.819, 21.884], [-4.514, 10.897, 21.884], [-7.494, 10.204, 21.884], [-10.473, 9.512, 21.884], [-3.77, 13.668, 21.884], [-6.749, 12.975, 21.884], [-9.728, 12.282, 21.884], [-1.535, 11.59, 21.884], [-3.025, 16.439, 21.884], [-6.004, 15.746, 21.884], [-8.983, 15.053, 21.884], [-0.79, 14.361, 21.884], [-5.259, 18.517, 21.884], [-8.238, 17.824, 21.884], [-11.218, 17.132, 21.884], [-1.039, 9.973, 24.67], [-3.273, 12.052, 24.67], [-6.252, 11.359, 24.67], [-9.232, 10.666, 24.67], [-2.528, 14.822, 24.67], [-5.508, 14.13, 24.67], [-8.487, 13.437, 24.67], [-11.466, 12.744, 24.67], [-1.783, 17.593, 24.67], [-4.763, 16.901, 24.67], [-7.742, 16.208, 24.67], [-10.721, 15.515, 24.67], [-4.018, 9.28, 24.67], [-6.997, 8.588, 24.67], [-9.976, 18.286, 24.67]]}, "structure_relaxed_by_DFT": {"cell_angstrom": [[0.0, 10.391, 0.0], [-11.172, 0.0, 0.0], [0.0, 0.0, 30.17]], "elements": ["Zn", "Zn", "Zn", "Zn", "Zn", "Zn", "Zn", "Zn", "O", "O", "O", "O", "O", "O", "O", "O", "Zn", "Zn", "Zn", "Zn", "Zn", "Zn", "Zn", "Zn", "O", "O", "O", "O", "O", "O", "O", "O", "Zn", "Zn", "Zn", "Zn", "Zn", "Zn", "Zn", "Zn", "O", "O", "O", "O", "O", "O", "O", "O", "Zn", "Zn", "Zn", "Zn", "O", "O", "O", "O", "Zn", "Zn", "Zn", "Zn", "O", "O", "O", "O", "Zn", "Zn", "Zn", "Zn", "O", "O", "O", "O", "Zn", "Zn", "Zn", "Zn", "O", "O", "O", "O", "Zn", "Zn", "Zn", "Zn", "Zn", "Zn", "Zn", "Zn", "O", "O", "O", "O", "O", "O", "O", "O", "Cd", "Cd", "Cd", "Cd", "Cd", "Cd", "Cd", "Cd", "Cd", "Cd", "Cd", "Cd", "Cd", "Cd", "Cd", "Cd", "Cd", "Cd", "Cd", "Cd", "Cd", "Cd", "Cd", "Cd", "Cd", "Cd", "Cd", "Cd", "Cd", "Cd", "Cd", "Cd", "Cd", "Cd", "Cd", "Cd", "Cd", "Cd", "Cd", "Cd", "Cd", "Cd", "Cd", "Cd", "Cd", "Cd", "Cd", "Cd", "Cd", "Cd", "Cd", "Cd", "Cd", "Cd", "Cd", "Cd", "Cd", "Cd", "Cd", "Cd"], "positions_angstrom": [[-3.511, 5.082, 5.737], [-9.097, 5.082, 5.737], [-3.511, 10.278, 5.737], [-9.097, 10.278, 5.737], [-2.074, 2.484, 5.732], [-7.66, 2.484, 5.732], [-2.074, 7.68, 5.732], [-7.66, 7.68, 5.732], [-3.763, 3.254, 5.5], [-9.349, 3.254, 5.5], [-3.763, 8.45, 5.5], [-9.349, 8.45, 5.5], [-1.825, 0.658, 5.5], [-7.411, 0.658, 5.5], [-1.825, 5.853, 5.5], [-7.411, 5.853, 5.5], [-0.907, 5.218, 7.08], [-6.493, 5.218, 7.08], [-0.907, 0.022, 7.08], [-6.493, 0.022, 7.08], [-4.68, 2.621, 7.082], [-10.267, 2.621, 7.082], [-4.68, 7.816, 7.082], [-10.267, 7.816, 7.082], [-0.948, 3.245, 7.118], [-6.534, 3.245, 7.118], [-0.948, 8.441, 7.118], [-6.534, 8.441, 7.118], [-4.639, 0.648, 7.119], [-10.225, 0.648, 7.119], [-4.639, 5.844, 7.119], [-10.225, 5.844, 7.119], [-3.724, 5.194, 8.748], [-9.31, 5.194, 8.748], [-3.724, 10.389, 8.748], [-9.31, 10.389, 8.748], [-1.862, 2.596, 8.748], [-7.448, 2.596, 8.748], [-1.862, 7.791, 8.748], [-7.448, 7.791, 8.748], [-3.724, 3.222, 8.748], [-9.31, 3.222, 8.748], [-3.724, 8.418, 8.748], [-9.31, 8.418, 8.748], [-1.862, 0.624, 8.748], [-7.448, 0.624, 8.748], [-1.862, 5.82, 8.748], [-7.448, 5.82, 8.748], [-0.936, 5.189, 10.372], [-6.538, 5.194, 10.379], [-0.935, 10.397, 10.368], [-6.521, 10.39, 10.364], [-0.93, 3.216, 10.354], [-6.519, 3.22, 10.354], [-0.916, 8.425, 10.335], [-6.508, 8.417, 10.344], [-4.652, 2.6, 10.359], [-10.236, 2.601, 10.368], [-4.646, 7.786, 10.362], [-10.231, 7.786, 10.368], [-4.658, 0.626, 10.348], [-10.241, 0.626, 10.35], [-4.668, 5.814, 10.349], [-10.24, 5.813, 10.364], [-3.729, 5.195, 11.968], [-9.362, 5.196, 12.017], [-3.719, -0.01, 11.956], [-9.323, -0.02, 11.961], [-3.715, 3.218, 11.992], [-9.321, 3.217, 12.012], [-3.694, 8.409, 11.983], [-9.298, 8.395, 12.005], [-1.843, 2.61, 11.992], [-7.461, 2.595, 11.966], [-1.83, 7.771, 11.946], [-7.434, 7.774, 11.954], [-1.859, 0.63, 12.002], [-7.457, 0.618, 11.991], [-1.86, 5.805, 11.999], [-7.48, 5.801, 12.014], [-1.003, 5.229, 13.702], [-6.531, 5.208, 13.627], [-0.943, 10.385, 13.611], [-6.529, 10.377, 13.596], [-4.697, 2.567, 13.532], [-10.268, 2.59, 13.599], [-4.629, 7.772, 13.571], [-10.2, 7.763, 13.628], [-0.905, 3.269, 13.561], [-6.496, 3.257, 13.522], [-0.848, 8.441, 13.481], [-6.452, 8.426, 13.5], [-4.681, 0.634, 13.522], [-10.268, 0.64, 13.535], [-4.697, 5.831, 13.529], [-10.301, 5.809, 13.622], [-1.894, 7.857, 15.393], [-3.42, 10.542, 15.398], [-6.192, 10.524, 16.385], [-8.955, 10.486, 15.314], [-4.616, 13.195, 16.45], [-7.426, 13.098, 15.527], [-10.161, 13.148, 16.425], [-0.679, 10.682, 16.388], [-3.343, 15.758, 15.375], [-6.183, 15.796, 16.499], [-9.062, 15.675, 15.486], [-1.875, 13.237, 15.589], [-4.652, 18.385, 16.411], [-7.536, 18.212, 15.408], [-10.331, 18.428, 16.445], [-1.147, 9.979, 19.156], [-3.382, 12.116, 18.906], [-6.467, 11.4, 19.123], [-9.435, 10.702, 18.336], [-2.558, 14.936, 18.893], [-5.701, 14.182, 18.989], [-8.691, 13.49, 19.024], [-11.667, 12.858, 18.901], [-1.889, 17.691, 18.399], [-4.809, 16.94, 19.001], [-7.928, 16.257, 18.965], [-10.954, 15.682, 17.818], [-4.092, 9.364, 18.992], [-7.153, 8.622, 18.509], [-10.019, 18.299, 19.244], [-2.283, 8.834, 21.67], [-4.517, 10.912, 21.67], [-7.496, 10.219, 21.67], [-10.476, 9.527, 21.67], [-3.772, 13.683, 21.67], [-6.752, 12.99, 21.67], [-9.731, 12.298, 21.67], [-1.538, 11.605, 21.67], [-3.028, 16.454, 21.67], [-6.007, 15.761, 21.67], [-8.986, 15.068, 21.67], [-0.793, 14.376, 21.67], [-5.262, 18.532, 21.67], [-8.241, 17.839, 21.67], [-11.221, 17.147, 21.67], [-1.042, 9.988, 24.456], [-3.276, 12.067, 24.456], [-6.255, 11.374, 24.456], [-9.234, 10.681, 24.456], [-2.531, 14.838, 24.456], [-5.51, 14.145, 24.456], [-8.49, 13.452, 24.456], [-11.469, 12.759, 24.456], [-1.786, 17.608, 24.456], [-4.766, 16.916, 24.456], [-7.745, 16.223, 24.456], [-10.724, 15.53, 24.456], [-4.021, 9.296, 24.456], [-7.0, 8.603, 24.456], [-9.979, 18.301, 24.456]]}, "work_of_adhesion_is_capped": "The calculated work to part is larger than the metal's own work of cohesion, so the work of adhesion is the latter. The work to part is the interface's, and a margin of under about 0.1 J/m² doesn't settle which would break first.", "notes_on_the_results": {"warnings": ["The first layer's atoms have moved sideways against one another by 1.1 Å in rms, so that layer has turned or rearranged under the rest of the film, and the results are for that structure. In PET-MAD this placing takes 0.64 J/m² to part, against a median of 0.58 for all 16.", "Relaxed from where they part, the two sides would give 1.03 J/m². The work to part is less, since a side lies lower when it's relaxed as it was first made."]}, "run_times": ["search of a film's placings with PET-MAD (156 atoms): 130 s on 16 vCPUs (AMD EPYC).", "r²SCAN+rVV10 relaxation of a slab, 5 runs (60 to 156 atoms): 100 to 782 s each on 16 vCPUs (AMD EPYC, Intel Xeon).", "r²SCAN+rVV10 levels of a slab (156 atoms): 115 s on 16 vCPUs (AMD EPYC)."]}